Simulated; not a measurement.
{"formula": "MgCdTe2", "space_group": "R3m", "property": "surface energy and band edges", "of": {"face": "(0 1 -1 5)", "terminations": ["Te, with Cd at 0.34 Å beneath it as cut", "Mg, with Te at 0.41 Å beneath it as cut"]}, "method": {"name": "r²SCAN+rVV10 on a slab", "program": "dft"}, "notes": ["The cut breaks 4.4 Cd–Te (2.82 Å) and 2.2 Mg–Te (2.79 Å) bonds per nm², for the two new faces together.", "The slab's two sides differ, so its energy and stress are their means, and any pair of numbers is in the order of the terminations.", "The slab is bare and stoichiometric. A learned potential (PET-OMat) chose its cut.", "The values leave out spin–orbit coupling.", "The remaining notes are on the crystal's structure and ground state.", "The gap in r²SCAN+rVV10 is typically 20 to 30% too narrow, by our tests.", "With spin–orbit coupling a gap in r²SCAN+rVV10 is usually too narrow, so it needn't be nearer the real one than the gap without."], "caution": "Some of these results are doubtful; see the notes after them.", "values": {"mean_surface_energy_J_per_m2": null, "ionisation_energy_eV": null, "electron_affinity_eV": null}, "structure": {"cell": {"a": 4.585, "c": 22.399}, "sites": [["Mg", "3a", 0, 0, 0], ["Cd", "3a", 0, 0, 0.4986], ["Te", "3a", 0, 0, 0.3725], ["Te", "3a", 0, 0, 0.8755]], "relaxed_in": "r²SCAN+rVV10", "starting_structure": "a calculated one from the Alexandria database", "slab": {"atoms": 28, "thickness_A": 20.8, "surface_cell": {"a": 4.58, "b": 10.24, "gamma": 77.1}}}, "ground_state": {"method": "r²SCAN+rVV10", "program": "dft", "energy_above_hull_meV_per_atom": 2, "magnetic_order": "none"}, "notes_on_the_results": {"notes": ["As cut, the slab has an electric field inside, from a polar cut or from charge that passes between its sides, and it wasn't relaxed. Another termination of this face needn't have one. Such a field tilts a slab's levels, and makes its energy depend on its thickness. So its figures are unreliable, and none is given as a value."], "on_the_method": {"known_error": "None applies, since it gives no value."}}, "run_times": {"this_property": ["The learned potential PET-OMat, first guess at the structure, which DFT may not use (4 atoms): 10 s on 4 vCPUs (AMD EPYC).", "The learned potential PET-OMat, screening and relaxations of candidate slabs, 4 runs (at most 128 atoms): from 20 s (1 face) to 2.5 min (12 faces) on 16 vCPUs (AMD EPYC), summing to 4.2 min.", "r²SCAN+rVV10 relaxation in a fixed cell, 6 runs (cell with vacuum): from 33 s (28 atoms, 8 k-points, 4 steps) to 58 s (56 atoms, 4 k-points, 7 steps) on 16 vCPUs, summing to 4.8 min.", "r²SCAN+rVV10 single point, 13 runs (cell with vacuum): from 21 s (40 atoms, 4 k-points) to 2.2 min (28 atoms, 72 k-points) on 16 vCPUs, summing to 11 min.", "r²SCAN+rVV10 single point, 7 runs: from 7 s (4 atoms, 99 k-points) to 57 s (4 atoms, 1,584 k-points) on 4 vCPUs (AMD EPYC), summing to 3.0 min.", "r²SCAN+rVV10 single point with band energies, 3 runs (cell with vacuum): from 74 s (40 atoms, 9 k-points, bands at 20 k-points) to 2.0 min (56 atoms, 9 k-points, bands at 14 k-points) on 16 vCPUs (AMD EPYC), summing to 4.8 min.", "r²SCAN+rVV10 single point with band energies (4 atoms, 64 k-points, bands at 1 k-point): 6 s on 4 vCPUs (AMD EPYC).", "HSE06 single point (4 atoms, 64 k-points): 8 s on 16 vCPUs (AMD EPYC).", "HSE06 single point, 2 runs (28 atoms, cell with vacuum): 6.7 min (3 k-points) and 12 min (4 k-points) on 16 vCPUs (AMD EPYC).", "HSE06 single point (40 atoms, 4 k-points, cell with vacuum): 23 min on 32 vCPUs (AMD EPYC).", "Together these used 24 vCPU-hours.", "These runs were for 5 cuts of its faces together."]}}